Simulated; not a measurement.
{"formula": "KCaBeF5", "space_group": "C2/c", "property": "refractive index and optical absorption", "method": {"name": "r²SCAN by independent particles, moved to HSE06's gap, without excitons, local fields, phonons or spin–orbit coupling", "program": "dft", "known_error": "In our tests on 54 crystals with direct gaps over 1.2 eV, it missed the refractive index measured below the gap by 3% on average, while Abbe numbers were about a quarter too high, and absorption near the edge was often only half the measured."}, "notes": ["The onsets rest on HSE06's gap, which is too narrow in such halides, and leave out excitons, which lower a real edge and so take back part of that error. In our tests on five, that gap lay from 1.5 eV under the measured edge of absorption to 0.3 above it.", "The remaining notes are on the crystal's structure and ground state.", "The gap of a halide in r²SCAN is typically 25 to 35% too narrow, by our tests."], "structure": {"cell": {"a": 7.037, "b": 9.499, "c": 7.9, "beta": 113.31}, "sites": [["K", "4e", 0, 0.3452, 0.25], ["Ca", "4a", 0, 0, 0], ["Be", "4e", 0, 0.6883, 0.25], ["F", "4e", 0, 0.087, 0.25], ["F", "8f", 0.0957, 0.2154, 0.6425], ["F", "8f", 0.1672, 0.4102, 0.8903]], "relaxed_in": "r²SCAN", "starting_structure": "a calculated one from the Alexandria database"}, "values": {"refractive_index_at_long_wavelengths": 1.37, "electronic_permittivity": 1.87, "refractive_index_at_589_nm": 1.37, "refractive_index_at_589_nm_by_polarisation": {"at 11° from a": 1.36, "along b": 1.38, "at 12° from c": 1.38}, "birefringence_at_long_wavelengths": 0.013, "birefringence_at_589_nm": 0.013, "abbe_number": 110, "onset_of_direct_absorption_at_1_per_μm_eV": 9.26, "onset_above_band_gap_eV": 0.15, "onset_of_direct_absorption_at_10_per_μm_eV": 10.11, "direct_absorption_at_589_nm_per_μm": 0, "efficiency_of_an_ideal_solar_cell_0.5_μm_thick_by_direct_absorption_percent": 0.0}, "ground_state": {"method": "r²SCAN", "program": "dft", "energy_above_hull_meV_per_atom": 64, "magnetic_order": "none"}, "notes_on_the_results": {"notes": ["Every transition is moved up by 1.37 eV, which makes the least direct gap 9.14 eV, as in HSE06. The band gap in HSE06 is 9.11 eV, and without phonons nothing is absorbed between the two.", "The transition across r²SCAN's least direct gap, at Γ, is weak: its Kane energy 2|p|²/m is 0.83 eV, as a mean over polarisations. The first transition at that point whose mean Kane energy is 1 eV or more lies 0.15 eV higher.", "Some polarisation reaches 1 per μm at 9.16 eV, and at 9.33 eV all of them do, a spread of 0.17 eV. The first polarisation lies at 16° from a and the last nearly perpendicular to the ab plane, 80° apart.", "Up to 16 eV, the mean ε₂, smoothed by 0.1 eV, has peaks of 2.0 at 12.1 eV and 1.6 at 14.2 eV."]}, "run_times": {"this_property": ["HSE06 single point with band energies (16 atoms, 24 k-points, bands at 4 k-points): 17 s on 16 vCPUs (Intel Xeon).", "r²SCAN single point with independent-particle optics (16 atoms, 84 k-points, 128 bands, k·p interpolation between the k-points): 3.1 min on 4 vCPUs (Intel Xeon).", "r²SCAN single point with independent-particle optics (16 atoms, 84 k-points, 1 k-point for the optics, 51 empty bands): 44 s on 4 vCPUs (Intel Xeon).", "Together these used 20 vCPU-minutes."]}}